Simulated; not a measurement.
{"formula": "Ce8CoGa3", "space_group": "P6_3mc", "property": "Bader charges", "method": {"name": "r²SCAN, with Bader's analysis of the density", "program": "our DFT code", "known_error": "In our tests on over 100 crystals, our DFT code's and VASP's mean charges of an element differed by 0.01 e in the median, and by about 0.3 e at most, in perchlorates, where our DFT code's match a calculation with all the electrons."}, "notes": ["Sites are numbered by element in the order of the structure's list, and are given only where an element's atoms differ by 0.05 e or more.", "A Bader charge is not an oxidation state: in a salt it's usually smaller, and in an alloy it also counts how the atoms share the space.", "Our own script averages the atoms' charges, and gives any maximum of the density on a bond between two like atoms of a non-metal or metalloid to those atoms.", "Electrons between the atoms, as in an electride, count as an atom's unless the density has a maximum there.", "The remaining notes are on the crystal's structure and ground state.", "r²SCAN leaves the 4f electron of trivalent Ce at the Fermi level, which can make an insulator a metal. A partly filled 4f shell has several states in r²SCAN, and a calculation can end in one that is up to 0.1 eV per atom above the lowest. r²SCAN puts the magnetic metals Cr, Fe and Co too low in energy beside many of their compounds, so one that has been made can seem unstable, most of all where that element is among its competing phases.", "r²SCAN can give a metal moments that are too large, or that the real one lacks, and can choose the wrong order."], "structure": {"cell": {"a": 10.241, "c": 6.575}, "sites": [["Ce", "2a", 0, 0, 0], ["Ce", "2b", "1/3", "2/3", 0.1331], ["Ce", "6c", 0.1739, 0.8261, 0.7506], ["Ce", "6c", 0.4682, 0.5318, 0.5226], ["Co", "2b", "1/3", "2/3", 0.8129], ["Ga", "6c", 0.1665, 0.8335, 0.2554]], "relaxed_in": "r²SCAN", "starting_structure": "a calculated one from the Materials Project"}, "values": {"mean_charges_e": {"Ce": 0.74, "Co": -1.3, "Ga": -1.54}, "charges_of_unlike_sites_e": {"Ce1": 0.83, "Ce2": 0.73, "Ce3": 0.76, "Ce4": 0.69}, "mean_basin_volumes_Å3": {"Ce": 24.2, "Co": 20.4, "Ga": 28.3}}, "ground_state": {"method": "r²SCAN", "program": "our DFT code", "energy_above_hull_meV_per_atom": 31, "magnetic_order": "ferromagnetic"}, "run_times": {"this_property": ["Our DFT code, r²SCAN single point with Bader charges (24 atoms, 200 k-points, spin-polarised): 9.1 min on 16 vCPUs (AMD EPYC)."]}}